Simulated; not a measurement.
{"formula": "Zn2In2Sn", "space_group": "P4/mbm", "property": "Bader charges", "method": {"name": "r²SCAN, with Bader's analysis of the density", "program": "our DFT code", "known_error": "In our tests on over 100 crystals, our DFT code's and VASP's mean charges of an element differed by 0.01 e in the median, and by about 0.3 e at most, in perchlorates, where our DFT code's match a calculation with all the electrons."}, "notes": ["A Bader charge is not an oxidation state: in a salt it's usually smaller, and in an alloy it also counts how the atoms share the space.", "Our own script averages the atoms' charges, and gives any maximum of the density on a bond between two like atoms of a non-metal or metalloid to those atoms.", "Electrons between the atoms, as in an electride, count as an atom's unless the density has a maximum there.", "The values leave out spin–orbit coupling.", "The remaining notes are on the crystal's structure and ground state.", "r²SCAN puts grey tin, the reference for Sn, about 0.1 eV per atom too far below white tin, the metal (against the real difference in Mehl et al., arXiv:2010.07168). So a metal's formation energy can be about 0.1 eV too high for each Sn atom, as our fit to measured intermetallics also finds, with a wide scatter. That changes its energy above the hull only where elemental Sn is a competing phase."], "values": {"mean_charges_e": {"Zn": -0.12, "In": 0.19, "Sn": -0.14}, "mean_basin_volumes_Å3": {"Zn": 17.6, "In": 23.9, "Sn": 27.3}}, "structure": {"cell": {"a": 7.274, "c": 4.176}, "sites": [["Zn", "4g", 0.1225, 0.6225, 0], ["In", "4h", 0.3235, 0.8235, 0.5], ["Sn", "2a", 0, 0, 0]], "relaxed_in": "r²SCAN", "starting_structure": "a calculated one from the Alexandria database"}, "ground_state": {"method": "r²SCAN", "program": "our DFT code", "energy_above_hull_meV_per_atom": 125, "magnetic_order": "none"}, "run_times": {"this_property": ["Our DFT code, r²SCAN single point with Bader charges (10 atoms, 384 k-points): 23 s on 4 vCPUs (AMD EPYC)."]}}